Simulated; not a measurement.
{"subject": "GaAs with Zn on 1.56% of the Ga sites (3.4×10²⁰ cm⁻³)", "series": ["Dopants on 1.56% of the Ga sites of GaAs (3.4×10²⁰ cm⁻³)", "Zn on Ga in GaAs"], "host": {"name": "GaAs", "space_group": "F-43m", "conventional_vectors_ang": {"a": [5.668, 0.0, 0.0], "b": [0.0, 5.668, 0.0], "c": [0.0, 0.0, 5.668]}, "about": "Its lattice was relaxed beforehand in our DFT code, with r²SCAN.", "conduction_edge_at": "Γ", "valence_edge_at": "Γ"}, "cell": {"about": "One neutral dopant in a periodic cell with the undoped lattice, so the dopants form an ordered array, all of them substitutional, with no pairs, clusters or compensating defects. It doesn't show whether so much can be dissolved, or how much of it would be active in a real sample. In particular, one neutral dopant can't form a negative DX centre by taking another's electron.", "formula": "Ga63As64Zn", "nearest_dopants_apart_ang": 16.0, "vectors_ang": [[0.0, 11.336, 11.336], [11.336, 0.0, 11.336], [11.336, 11.336, 0.0]]}, "structure": {"method": "r²SCAN in VASP 6.6.1 (our patched build), on a k-mesh of 3×3×3, through Γ, with our own optimiser. PBEsol first relaxed 6 starts with no symmetry in a cell of 64 atoms: the dopant on its site, with its neighbours moved out or in, with a bond broken in either of two ways, and shaken. r²SCAN then relaxed the lowest few there, each with the symmetry that it nearly had, and the best once more with no symmetry and a bond stretched. The lowest, and up to three others that might be lower at this concentration, were then relaxed in this cell. A form with less symmetry is taken only if it's lower by about 0.03 eV. In r²SCAN, a dopant whose valence differs from the replaced atom's began with a moment, and unless one is given lost it, or was lower without it. A hybrid's own relaxation, which wasn't run, might trap a carrier that this leaves free.", "site": "Ga site, beside 4 As", "point_group": "-43m", "keeps_the_site's_symmetry": true, "dopant's_move_ang": 0.0, "bonds_ang": ["As 2.434", "As 2.434", "As 2.434", "As 2.434"], "the_replaced_atom's_bonds_ang": ["As 2.454", "As 2.454", "As 2.454", "As 2.454"], "atoms_near_the_dopant_ang": ["Zn 0.000 0.000 0.000", "As 1.405 -1.405 -1.405", "As -1.405 -1.405 1.405", "As 1.405 1.405 1.405", "As -1.405 1.405 -1.405", "Ga 2.822 2.822 0.025", "Ga -2.822 -2.822 0.025", "Ga 2.822 0.025 2.822", "Ga -0.025 -2.822 2.822", "Ga -2.822 0.025 -2.822", "Ga -0.025 2.822 -2.822", "Ga 0.025 2.822 2.822", "Ga -2.822 -0.025 2.822", "Ga -2.822 2.822 -0.025", "Ga 0.025 -2.822 -2.822", "Ga 2.822 -0.025 -2.822", "Ga 2.822 -2.822 -0.025"]}, "lattice_strain": {"method": "r²SCAN in VASP 6.6.1 (our patched build): the doped cell's stress, less the undoped cell's and corrected for the plane waves' cutoff and the forces left on its atoms, over the host's stiffness. This is the strain that would free the cell, to first order, averaged over the dopant's orientations. It includes the free carriers' own effect. The bands below are at the undoped lattice, and the gap's further change is the undoped host's under this strain, in r²SCAN.", "known_error": "Against measured lattices, for 17 dopants in Si, Ge, diamond, GaAs, GaSb and two oxides, the median error in the strain over the dopants' density was 0.25 Å³, or 9%, with every sign right, which passed our check. In those oxides, Nb's in SrTiO₃ was 1% too large, and Sn's in In₂O₃ 37% too small. It has no layered host.", "mean_linear_strain_percent": -0.019, "linear_strain_over_the_dopants'_density_ang3": -0.55, "gap's_further_change_eV": 0.005}, "bands": {"method": "Each method is a self-consistent run in VASP 6.6.1 (our patched build) on the structure above, with a Gaussian smearing of 0.08 eV and no spin–orbit coupling. Our own script unfolds its orbitals by projecting them on the host's Bloch states. A doped cell's band edge is where most of the weight of the host's edge state has gone, so the dopant's own states may lie in the gap beyond it. Where the dopant splits degenerate states, an edge or valley is the mean of those that fold onto one k-point of the cell. Changes are from the same cell with no dopant, and an edge's own shift is against the mean potential at the cores of the host's atoms beyond the dopant's neighbours. A share on an atom is that of the weight within all the atoms' spheres. Carriers count as free where over half of their orbital (or 35%, if that gives a whole number of them) lies on the host's few states nearest the edge, or nearly all on its nearest dozen, and the edge itself holds some. Two filled orbitals that share one such state evenly count as one. The plane waves reach 430 eV, with the PAW files As_GW, Ga_d_GW and Zn_GW. The undoped host's Fermi surface for that many carriers comes from fine k-meshes of its primitive cell, in the same method, at 0 K, and gives the rigid bands' values. The unfolded band's shift and slope at 4 pairs of k-points then give the values with the dopant, and those with the same carriers in a uniform background in its place. Those points lie away from the array's Bragg planes, on HSE06's surface for the nearest of 0.5, 1, 2 or 3 carriers in the cell. An ordered array also slows an orbital just by mixing in the host's states that it folds nearby, as a random alloy wouldn't. So the slope is divided by that which the same mixture of up to 14 of the nearest would have in the rigid bands. The Fermi level and the edges keep the array's repulsion between those states, except among nearly level ones, whose mean is taken. The optical mass is ne²/ε₀ωp², with ωp unscreened, so a measured plasma edge lies lower by about √ε∞. It has no enhancement by phonons. None of these functionals has the carriers' dynamical screening, which narrows a real doped crystal's gap, and only the hybrid has part of their exchange. The absorption edge is the lowest vertical transition that the carriers don't block, whether or not it's allowed, with no excitons or band tails. The band that holds no carriers is taken to shift as its edge does. The array folds host states near the valence edge onto each other, and the dopant's self-consistent potential mixes them. The scattering potential is the root-mean-square matrix element between those that first become nearly level, about 0.20 eV from the edge and 0.48 Å⁻¹ apart, times the cell's volume. Where a second band is nearly level at the same wavevector, the mean includes the element with it too, which may be zero by symmetry. In the Born approximation the rate of scattering between them goes as its square. It isn't a mobility, and says nothing of scattering between other states. It's left out where the dopant mixes them strongly with further levels.", "known_error": "The masses missed our check against measured plasma energies: for 10 pairs of host and dopant, HSE06's median error was 32%, and the meta-GGAs' 19 to 34%. In HSE06, Mo in In₂O₃ got no mass, and counts as a miss. P in Ge was within 1%, Sn in In₂O₃ about 10% too light, C in GaAs 45% too heavy, and Nb in SrTiO₃ 65% too light. Two labs' masses for Al in ZnO themselves differ by a factor of 1.8. The rise of the absorption edge, or of the Fermi level over the valence edge, missed our check: for 10 donors in oxides and GaN, HSE06's was always above the measured one, by a median of 0.24 eV, or 82%, and the meta-GGAs' by 0.23 to 0.29 eV. It had the right order in 39 of the 41 pairs of one lab's samples that differ by over 0.05 eV. The gap's narrowing by carriers missed our check: for Si in β-Ga₂O₃ and Zn in GaAs, HSE06 gave only about 12% of that inferred from measurements, and the meta-GGAs about 5%. In our tests on F in ZnO and Al in Si, a cutoff of 620 eV with finer grids moved the meta-GGAs' change of gap, Fermi level and mass by at most 1%. For Al in 54 atoms of Si, a finer k-mesh moved HSE06's by 3%, 1% and under 1%. The array's shape matters. For 147 dopants in two shapes of cell, scaled to one concentration, r²SCAN's change of gap differed by a median of 0.012 eV (28% of it), and for one in ten by over 0.04 eV, or more than its own size. Between two shapes of cell, for 120 donors and acceptors in r²SCAN, the dopant's effect on the Fermi level differed by a median of 0.006 eV (2% of its depth), and for one in ten by over 0.04 eV (9%). Its effect on the mass differed by under 4% of the mass for nine in ten. ", "r²SCAN, a meta-GGA": {"k_mesh": "3×3×3, through Γ", "spin": "It was run without spin.", "outcome": "Each dopant gives 1 free hole to the host's valence band, or 3.4×10²⁰ cm⁻³.", "gap_change_eV": -0.017, "conduction_edge": {"shift_eV": 0.031, "weight_kept_percent": 99, "on_the_dopant_percent": 0.3}, "valence_edge": {"shift_eV": 0.048, "weight_kept_percent": 97, "on_the_dopant_percent": 1.3}, "next_valleys": [{"band": "conduction", "at": "L", "from_the_edge_when_undoped_eV": 0.41, "change_eV": -0.003}], "free_holes": {"with_the_dopant": {"fermi_level_below_the_valence_edge_eV": 0.141, "fermi_level_below_the_conduction_edge_eV": 1.05, "absorption_edge's_rise_eV": 0.243, "optical_mass_in_electron_masses": 0.394, "unscreened_plasma_energy_eV": 1.1}, "undoped_in_a_uniform_background": {"gap_change_eV": 0.003, "fermi_level_below_the_valence_edge_eV": 0.143, "absorption_edge's_rise_eV": 0.265, "optical_mass_in_electron_masses": 0.388, "unscreened_plasma_energy_eV": 1.1}, "undoped_with_rigid_bands": {"fermi_level_below_the_valence_edge_eV": 0.143, "absorption_edge's_rise_eV": 0.263, "optical_mass_in_electron_masses": 0.387, "unscreened_plasma_energy_eV": 1.11, "states_at_the_fermi_level_per_eV_cm3": 3.7e+21}, "rigid_bands'_change_with_spin_orbit_coupling": {"fermi_level's_depth_eV": 0.086, "optical_mass_percent": 25}}, "band_at_the_fermi_surface": {"slope_over_the_undoped_band's": 0.98, "at_each_pair_of_k_points": [0.98, 0.98, 0.98, 0.98], "with_only_the_seven_nearest_put_down_to_the_array": 0.98, "with_the_array's_own_slowing": 0.95, "weight_kept_percent": 95, "on_the_dopant_percent": 1.5, "mostly_in_its_shell": "p", "on_the_replaced_atom_when_undoped_percent": 0.4}, "scattering_potential_for_holes_eV_ang3": 44.0}, "TASK, a meta-GGA made for band gaps": {"k_mesh": "3×3×3, through Γ", "spin": "It was run without spin.", "outcome": "Each dopant gives 1 free hole to the host's valence band, or 3.4×10²⁰ cm⁻³.", "gap_change_eV": -0.023, "conduction_edge": {"shift_eV": 0.031, "weight_kept_percent": 98, "on_the_dopant_percent": 0.2}, "valence_edge": {"shift_eV": 0.054, "weight_kept_percent": 97, "on_the_dopant_percent": 1.4}, "next_valleys": [{"band": "conduction", "at": "L", "from_the_edge_when_undoped_eV": 0.338, "change_eV": -0.002}], "free_holes": {"with_the_dopant": {"fermi_level_below_the_valence_edge_eV": 0.147, "fermi_level_below_the_conduction_edge_eV": 1.667, "absorption_edge's_rise_eV": 0.237, "optical_mass_in_electron_masses": 0.385, "unscreened_plasma_energy_eV": 1.11}, "undoped_in_a_uniform_background": {"gap_change_eV": 0.004, "fermi_level_below_the_valence_edge_eV": 0.151, "absorption_edge's_rise_eV": 0.267, "optical_mass_in_electron_masses": 0.378, "unscreened_plasma_energy_eV": 1.12}, "undoped_with_rigid_bands": {"fermi_level_below_the_valence_edge_eV": 0.151, "absorption_edge's_rise_eV": 0.263, "optical_mass_in_electron_masses": 0.377, "unscreened_plasma_energy_eV": 1.12, "states_at_the_fermi_level_per_eV_cm3": 3.5e+21}}, "band_at_the_fermi_surface": {"slope_over_the_undoped_band's": 0.98, "at_each_pair_of_k_points": [0.98, 0.98, 0.98, 0.98], "with_only_the_seven_nearest_put_down_to_the_array": 0.98, "with_the_array's_own_slowing": 0.95, "weight_kept_percent": 95, "on_the_dopant_percent": 1.6, "mostly_in_its_shell": "d", "on_the_replaced_atom_when_undoped_percent": 0.4}, "scattering_potential_for_holes_eV_ang3": 45.0}, "LAK, a meta-GGA made for gaps and bonding": {"k_mesh": "3×3×3, through Γ", "spin": "It was run without spin.", "outcome": "Each dopant gives 1 free hole to the host's valence band, or 3.4×10²⁰ cm⁻³.", "gap_change_eV": -0.025, "conduction_edge": {"shift_eV": 0.029, "weight_kept_percent": 98, "on_the_dopant_percent": 0.2}, "valence_edge": {"shift_eV": 0.054, "weight_kept_percent": 97, "on_the_dopant_percent": 1.5}, "next_valleys": [{"band": "conduction", "at": "L", "from_the_edge_when_undoped_eV": 0.271, "change_eV": 0.0}], "free_holes": {"with_the_dopant": {"fermi_level_below_the_valence_edge_eV": 0.138, "fermi_level_below_the_conduction_edge_eV": 1.529, "absorption_edge's_rise_eV": 0.224, "optical_mass_in_electron_masses": 0.411, "unscreened_plasma_energy_eV": 1.07}, "undoped_in_a_uniform_background": {"gap_change_eV": 0.0, "fermi_level_below_the_valence_edge_eV": 0.141, "absorption_edge's_rise_eV": 0.252, "optical_mass_in_electron_masses": 0.403, "unscreened_plasma_energy_eV": 1.08}, "undoped_with_rigid_bands": {"fermi_level_below_the_valence_edge_eV": 0.141, "absorption_edge's_rise_eV": 0.252, "optical_mass_in_electron_masses": 0.402, "unscreened_plasma_energy_eV": 1.08, "states_at_the_fermi_level_per_eV_cm3": 3.7e+21}}, "band_at_the_fermi_surface": {"slope_over_the_undoped_band's": 0.98, "at_each_pair_of_k_points": [0.98, 0.98, 0.98, 0.98], "with_only_the_seven_nearest_put_down_to_the_array": 0.98, "with_the_array's_own_slowing": 0.94, "weight_kept_percent": 94, "on_the_dopant_percent": 1.7, "mostly_in_its_shell": "p", "on_the_replaced_atom_when_undoped_percent": 0.4}, "scattering_potential_for_holes_eV_ang3": 45.0}, "no_result": {"HSE06": "It wasn't run in this cell."}, "agreement": "The methods agree on the number of free carriers. At the undoped lattice the gap narrows in r²SCAN, TASK and LAK. Against the rigid bands', the optical mass changes by no more than 8% in r²SCAN, TASK and LAK."}, "run_times": ["PBEsol relaxation of a doped cell in VASP, 6 runs (64 atoms): 267 to 347 s each on 8 vCPUs (AMD EPYC).", "r²SCAN relaxation of a doped cell in VASP, 4 runs (64 to 128 atoms): 1,389 to 4,270 s each on 32 vCPUs (AMD EPYC).", "r²SCAN bands of the doped cell in VASP (128 atoms): 3,321 s on 32 vCPUs (AMD EPYC).", "r²SCAN bands of the undoped cell in VASP (128 atoms): 3,652 s on 32 vCPUs (AMD EPYC).", "r²SCAN bands of the undoped cell with carriers in a uniform background in VASP (128 atoms): 3,106 s on 32 vCPUs (AMD EPYC).", "TASK bands of the doped cell in VASP (128 atoms): 4,755 s on 32 vCPUs (AMD EPYC).", "TASK bands of the undoped cell in VASP (128 atoms): 3,306 s on 32 vCPUs (Intel Xeon).", "TASK bands of the undoped cell with carriers in a uniform background in VASP (128 atoms): 3,609 s on 32 vCPUs (AMD EPYC).", "LAK bands of the doped cell in VASP (128 atoms): 2,393 s on 32 vCPUs (AMD EPYC).", "LAK bands of the undoped cell in VASP (128 atoms): 3,449 s on 32 vCPUs (AMD EPYC).", "LAK bands of the undoped cell with carriers in a uniform background in VASP (128 atoms): 2,603 s on 32 vCPUs (AMD EPYC).", "r²SCAN stress of the doped cell in VASP (128 atoms): 4,739 s on 32 vCPUs (AMD EPYC).", "r²SCAN stress of the undoped cell in VASP (128 atoms): 3,345 s on 32 vCPUs (AMD EPYC)."]}